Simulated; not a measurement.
{"formula": "Sc2Ti2CSb2", "space_group": "I4/mmm", "property": "magnetic ground state among collinear orders", "method": {"name": "r²SCAN", "program": "dft", "known_error": "On metals with no moment on V to Ni or in an f shell in our tests, it told rightly whether a magnet has a net moment or is an antiferromagnet in 4 of 7, gave moments to 7 of 18 that have no magnetic order, and made weak magnets' moments several times too large. Its competing phases and elements may have used any of our builds. Put on one zero, their energies agreed within 0.13 meV per atom in nine of ten, but about one magnetic run in fifty ended in another state."}, "notes": ["The moments are spins alone, and a site's is that within a sphere whose radius is about 0.4 of its atom's shortest bond.", "The values with spin–orbit coupling rest on a further run, with no atom moved and the spins started along c. All the others leave it out."], "caution": "Some of these results are doubtful; see the notes after them.", "values": {"magnetic_order": "antiferromagnetic", "kind_of_order_is_decided_in_this_method": true, "net_moment_μB_per_formula_unit": 0.0, "site_moments_μB": {"Ti": [0.33, -0.33]}, "with_spin_orbit": {"sizes_of_spin_moments_μB": {"Ti": 0.33}}, "without_it_on_the_same_k_points": {"sizes_of_spin_moments_μB": {"Ti": 0.33}}, "list_of_orders": [{"order": "the ground state's order (spins opposed in half of the Ti–Ti pairs at 2.97 Å, all at 4.21 Å and all at 7.37 Å)", "energy_meV_per_magnetic_atom": -6.4}, {"order": "spins opposed in half of the Ti–Ti pairs at 2.97 Å, all at 4.21 Å and half at 7.37 Å", "energy_meV_per_magnetic_atom": -5.4}, {"order": "spins opposed in half of the Ti–Ti pairs at 2.97 Å, all at 4.21 Å and none at 7.37 Å", "energy_meV_per_magnetic_atom": -4.2}, {"order": "spins opposed in half of the Ti–Ti pairs at 4.21 Å (0.3 μB on only half of the Ti)", "energy_meV_per_magnetic_atom": -1.6}, {"order": "no moments", "energy_meV_per_magnetic_atom": 0}]}, "structure": {"cell": {"a": 4.225, "c": 14.705}, "sites": [["Sc", "4e", 0, 0, 0.1567], ["Ti", "4c", 0, 0.5, 0], ["C", "2a", 0, 0, 0], ["Sb", "4e", 0, 0, 0.3586]], "relaxed_in": "r²SCAN", "starting_structure": "a calculated one from the Alexandria database"}, "ground_state": {"method": "r²SCAN", "program": "dft", "energy_above_hull_meV_per_atom": 52}, "notes_on_the_results": {"notes": ["By their coarse meshes of k-points, the list's energies can be several meV off.", "Spins are opposed in half of the Ti–Ti pairs at 2.99 Å and in all at 4.22 Å. Only some starts reach its moments, and DFT often gives such a metal moments that the real one lacks, so this one's may not be real.", "This is the lowest state found from ten collinear starts. The list's distances and energies, per Ti, are from rougher runs with fewer k-points, on the structure relaxed from parallel spins. With the two compared states relaxed and with the full k-points, this state lies 9.1 meV per Ti below the state without moments."]}}